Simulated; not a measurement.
{"formula": "MnP4", "space_group": "C2/c", "property": "relaxed structure and formation energy", "method": {"name": "r²SCAN", "program": "dft", "known_error": "On compounds other than oxides and halides in our tests, it missed measured formation enthalpies by 0.06 eV per atom and volumes by 1.6% on average. Its competing phases and elements may have used any of our builds. Put on one zero, their energies agreed within 0.13 meV per atom in nine of ten, but about one magnetic run in fifty ended in another state."}, "notes": ["A learned potential took the relaxation's first steps, and DFT finished it. No distortion of lower symmetry was looked for, except any that an order of spins or orbitals brings, so the crystal may be unstable against one.", "The hull is built from a list of measured and predicted phases of these elements, in the same method. Most of those were relaxed by a learned potential and then loosely by DFT, which in a few left the potential's cell as it was.", "In our tests the cohesive energies of 22 transition metals missed by 0.4 eV per atom on average, and a compound carries its elements' errors in proportion.", "A label such as Mn1 counts that element's sites, in the structure's order.", "The measured crystal that matches it was made under high pressure, and may be only metastable at normal pressure.", "The formation energy is relative to antiferromagnetic δ-Mn (lower in r²SCAN than its usual form) and black P (measured enthalpies usually start from red P or else from white P, which lies higher)."], "structure": {"cell": {"a": 10.475, "b": 5.084, "c": 21.758, "beta": 94.84}, "sites": [["Mn", "8f", 0.0745, 0.1178, 0.4298], ["Mn", "8f", 0.184, 0.3018, 0.3185], ["P", "8f", 0.0266, 0.0195, 0.33], ["P", "8f", 0.0323, 0.3934, 0.8001], ["P", "8f", 0.076, 0.1714, 0.5367], ["P", "8f", 0.0791, 0.42, 0.0745], ["P", "8f", 0.1605, 0.4893, 0.6692], ["P", "8f", 0.1714, 0.1237, 0.2154], ["P", "8f", 0.2244, 0.1902, 0.9508], ["P", "8f", 0.2295, 0.4079, 0.4165]], "relaxed_in": "r²SCAN", "before_relaxation": {"source": "a measured one from the Crystallography Open Database", "space_group": "C2/c", "cell": {"a": 10.513, "b": 5.094, "c": 21.804, "beta": 94.71}, "sites": [["Mn", "8f", 0.0742, 0.1172, 0.43], ["Mn", "8f", 0.1845, 0.3018, 0.3179], ["P", "8f", 0.0254, 0.0175, 0.3294], ["P", "8f", 0.0321, 0.3942, 0.8], ["P", "8f", 0.0771, 0.1726, 0.537], ["P", "8f", 0.0797, 0.4207, 0.0744], ["P", "8f", 0.1603, 0.4919, 0.6692], ["P", "8f", 0.1713, 0.1223, 0.2154], ["P", "8f", 0.2243, 0.1901, 0.9508], ["P", "8f", 0.2302, 0.409, 0.4166]]}}, "values": {"formation_energy_eV_per_atom": -0.343, "energy_above_hull_meV_per_atom": 0, "cohesive_energy_eV_per_atom": 3.7, "band_gap_eV": 0.72, "gap_is_direct": true, "least_direct_gap_eV": 0.72, "density_g_per_cm3": 4.11, "volume_Å3_per_atom": 14.43, "magnetic_order": "none", "dimensions_of_bonding": 3, "is_polar": false, "nearest_neighbours_Å": {"P–P": 2.18, "Mn–P": 2.2}, "neighbours": {"Mn1 and Mn2": "6 P at 2.20 to 2.41 Å and 1 Mn at 2.92 Å [MnP₆ octahedron, angles 73 to 99°]", "P1, P3, P6 and P8": "2 P at 2.18 to 2.28 Å and 2 Mn at 2.21 to 2.41 Å", "P2, P4, P5 and P7": "3 P at 2.18 to 2.25 Å and 1 Mn at 2.20 to 2.24 Å"}, "lowest_mixture_of_other_formulas": [{"formula": "MnP3", "space_group": "Pnma", "share_of_atoms": 0.8, "formation_energy_eV_per_atom": -0.348, "structure_is_by_analogy": true}, {"formula": "P", "share_of_atoms": 0.2}], "energy_above_that_mixture_meV_per_atom": -65}, "measured": ["Measured at an unlisted temperature: a = 10.513 Å, b = 5.094 Å, c = 21.804 Å and β = 94.71° (Jeitschko and Donohue, Acta Crystallographica B 31, 574, 1975; COD 2106526). That crystal was made under high pressure. The relaxed volume is 0.8% smaller. In the measured cell, the relaxed fractional coordinates put every atom within 0.02 Å of its measured place.", "Measured: band gap 0.28 eV (monoclinic 8-layer (8L), single crystal, thermal gap, twice the resistivity activation energy, resistivity vs temperature).", "Measured: density 4.082 g/cm³ (monoclinic 8-layer (8L), 298 K, X-ray density).", "Measured on MnP4 (P-1): volume 14.60 Å³/atom (diffraction).", "Measured on MnP4 (P-1): volume 14.61 Å³/atom (diffraction)."], "notes_on_the_results": {"notes": ["Through its 6 P, Mn1 shares edges with 2 Mn. Through its 6 P, Mn2 shares an edge with 1 Mn, and corners with 2 Mn (Mn–P–Mn 124°).", "Another structure of this formula, a measured one (COD 2106585) in space group P-1, lies 5 meV per atom below the crystal, which counts as a tie, and has nearly the same volume.", "The relaxed crystal is itself among the listed phases, one from the Materials Project, and the Materials Project or the COD lists a sample in its space group.", "No moments survive from a start with parallel spins.", "The band gap is direct, at Γ.", "At its size, the gap in r²SCAN is typically 20 to 40% too narrow, by our tests, and can be under half the real one."]}, "run_times": {"relaxation_and_ground_state": ["The learned potential PET-OMat, first guess at the structure, which DFT may not use (40 atoms): 8 s on 4 vCPUs (Intel Xeon).", "r²SCAN single point, 3 runs (40 atoms): from 20 s (80 k-points) to 28 s (25 k-points, spin-polarised) on 16 vCPUs (AMD EPYC), summing to 74 s.", "r²SCAN relaxation (40 atoms, 36 k-points, 7 steps): 23 s on 16 vCPUs (AMD EPYC).", "r²SCAN single point with band energies, 2 runs (40 atoms, 48 k-points): 17 s (bands at 11 k-points) and 61 s (bands at 98 k-points) on 16 vCPUs (AMD EPYC).", "Together these used 47 vCPU-minutes."]}}